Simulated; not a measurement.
{"formula": "TiPt3", "space_group": "P6_3/mmc", "property": "Seebeck coefficient against doping and temperature", "of": {"carriers": "electrons"}, "method": {"name": "Boltzmann equation at a constant relaxation time, on HSE06's bands with spin–orbit coupling, as our own script fitted them to its levels and r²SCAN's", "program": "The DFT code and BoltzTraP2 26.3.1", "known_error": "In our tests on five undoped semimetals at 300 K, it had the wrong sign in two, and missed the measured coefficients by 8 to 79 μV/K, while it gave another, Fe₂VAl, a false gap of about 1 eV. In later tests with the DFT code on ScAs and WSi₂, whose bands overlap by over 1 eV, it had the right signs, and missed their small coefficients by up to 7 μV/K. Our only test on a doped crystal whose bands overlap by over 0.1 eV in r²SCAN was Cu₃SbSe₄, which is really a semiconductor, and there it missed measured coefficients by up to 370 μV/K."}, "notes": ["BoltzTraP2 interpolated the bands from 515 k-points that symmetry leaves distinct, and misses further points near the edges by about 3 meV.", "Each mass is that of one parabolic band with as many electrons and the same conductivity or Seebeck coefficient. Those are of the electrons alone, and count the undoped crystal's own among them.", "The values without an axis are for grains of all orientations side by side.", "While one sign of carrier conducts, the coefficient depends on how the relaxation time changes with energy, and not on its length. The second set of values has scattering in proportion to the density of states, which in doped crystals missed measurements by more, nearly always falling short, and sometimes had the wrong sign. Among undoped semimetals it had the measured sign in CoSi, NbP, NbAs, TaAs and ScAs, but on r²SCAN's bands not in Fe₂VAl.", "Doping only moves the Fermi level in the static crystal's bands, which is crude at 10²¹ per cm³. Phonon drag and polarons are left out, and whether the crystal can be so doped or so heated isn't calculated."], "caution": "Some of these results are doubtful; see the notes after them.", "structure": {"cell": {"a": 5.552, "c": 9.034}, "sites": [["Ti", "2a", 0, 0, 0], ["Ti", "2c", "1/3", "2/3", 0.25], ["Pt", "6g", 0.5, 0, 0], ["Pt", "6h", 0.8332, 0.6664, 0.25]], "relaxed_in": "r²SCAN", "starting_structure": "a calculated one from the Materials Project"}, "values": {"net_doping_per_cm3": [1e+18, 1e+19, 1e+20, 1e+21], "seebeck_coefficient_microvolt_per_K": {"300 K": [-1, -1, -1, -26], "600 K": [1, 0, -5, -42], "900 K": [18, 17, 10, -39]}, "seebeck_coefficient_with_scattering_by_density_of_states_microvolt_per_K": {"300 K": [42, 42, 46, 38], "600 K": [36, 37, 44, 59], "900 K": [25, 26, 30, 53]}, "seebeck_coefficient_by_axis_microvolt_per_K": {"a": {"300 K": [27, 27, 29, -17], "600 K": [49, 48, 44, -29], "900 K": [71, 70, 64, -15]}, "c": {"300 K": [-24, -23, -21, -29], "600 K": [-43, -43, -44, -48], "900 K": [-36, -37, -41, -54]}}, "conductivity_over_relaxation_time_1e18_per_ohm_m_s": {"300 K": [32, 32, 33, 36], "600 K": [34, 34, 34, 40], "900 K": [39, 39, 39, 43]}, "conductivity_over_relaxation_time_by_axis_1e18_per_ohm_m_s": {"a": {"300 K": [22, 21, 20, 15], "600 K": [24, 24, 23, 19], "900 K": [29, 29, 28, 25]}, "c": {"300 K": [54, 55, 58, 80], "600 K": [53, 53, 56, 80], "900 K": [58, 58, 60, 78]}}, "undoped_seebeck_coefficient_microvolt_per_K": {"300 K": -1, "600 K": 1, "900 K": 18}, "undoped_seebeck_coefficient_with_scattering_by_density_of_states_microvolt_per_K": {"300 K": 42, "600 K": 36, "900 K": 25}, "undoped_seebeck_coefficient_by_axis_microvolt_per_K": {"a": {"300 K": 27, "600 K": 49, "900 K": 71}, "c": {"300 K": -24, "600 K": -43, "900 K": -36}}, "undoped_conductivity_over_relaxation_time_1e18_per_ohm_m_s": {"300 K": 32, "600 K": 34, "900 K": 39}, "undoped_conductivity_over_relaxation_time_by_axis_1e18_per_ohm_m_s": {"a": {"300 K": 22, "600 K": 24, "900 K": 29}, "c": {"300 K": 54, "600 K": 53, "900 K": 58}}, "undoped_carriers_of_each_sign_per_cm3": {"300 K": 1.9e+20, "600 K": 2.7e+20, "900 K": 4.4e+20}, "fermi_level_above_the_conduction_band_bottom_eV": {"300 K": [0.09, 0.09, 0.11, 0.22], "600 K": [0.08, 0.08, 0.09, 0.2], "900 K": [0.07, 0.07, 0.08, 0.18]}, "conductivity_mass_in_electron_masses": {"300 K": [0.6, 0.61, 0.64, 0.93], "600 K": [0.76, 0.76, 0.78, 1.0], "900 K": [0.96, 0.96, 0.98, 1.1]}, "seebeck_mass_in_electron_masses": {"300 K": [1.2, 1.2, 1.2, 1.8], "600 K": [1.5, 1.5, 1.5, 1.9], "900 K": [1.7, 1.7, 1.7, 1.9]}, "highest_power_factor_over_relaxation_time_1e10_W_per_m_K2_s": {"300 K": 2.4, "600 K": 7.0, "900 K": 6.4}, "doping_at_that_power_factor_per_cm3": {"300 K": 1e+21, "600 K": 1e+21, "900 K": 1e+21}, "seebeck_coefficient_at_that_power_factor_microvolt_per_K": {"300 K": -26, "600 K": -42, "900 K": -39}, "overlap_of_these_bands_eV": 0.35}, "ground_state": {"method": "r²SCAN", "program": "dft", "energy_above_hull_meV_per_atom": 0, "magnetic_order": "none"}, "notes_on_the_results": {"notes": ["The bands are r²SCAN's, corrected by a fit to HSE06's own levels at 60 k-points. Near the edges the fit misses a point that is left out of it by about 20 meV, on average.", "The bands have an overlap of 0.35 eV, against an overlap of 0.37 eV in r²SCAN with spin–orbit coupling. A narrow gap or an overlap can change much with the method, and these results with it. HSE06 was made self-consistent on a thin k-mesh, which can widen a narrow gap by about 0.05 eV.", "Within 0.3 eV of their bottom, the conduction bands have minima at K (2 valleys), at Γ (one valley, 0.20 eV higher), at Γ (one valley, 0.27 eV higher) and at L (3 valleys, 0.30 eV higher). Near the valence band's top the fit misses one of HSE06's own levels by 41 meV. Near the conduction band's bottom the fit misses one of HSE06's own levels by 47 meV, so a valley there may be only the fit's, and the electrons' masses and coefficients may be well off. Valleys with a barrier of under 15 meV between them count as one.", "If the real crystal has a gap, even HSE06 may leave it too narrow or closed, since the structure was relaxed without one, which can move the bonds that set it.", "The undoped crystal's own electrons and holes change the coefficient by 10 μV/K or more up to 10²¹ per cm³ at 300 K, up to 10²¹ at 600 K and up to 10²¹ at 900 K, and the second set's often at heavier doping and lower temperature too. Those values, of which some even have their sign reversed, hang on the overlap, and on giving electrons and holes the same relaxation time.", "The undoped values hang on the overlap, and the coefficient above all on the assumption that electrons and holes have the same relaxation time. At 300 K the two sets disagree even in its sign, so the bands alone don't settle it.", "The highest power factor is sought among the dopings of 10¹⁷ to 10²¹ per cm³ that give the coefficient the carriers' own sign, and leave the Fermi level within 0.5 eV of the overlap. At 300, 600 and 900 K it is still rising at one of those limits. At 300, 600 and 900 K its coefficient is under 100 μV/K in size, so the carriers' own conduction of heat would leave a poor thermoelectric."]}, "run_times": {"this_property": ["r²SCAN+SOC single point with band energies, 17 runs (16 atoms, 320 k-points): from 21 s (bands at 6 k-points) to 70 s (bands at 16 k-points) on 16 vCPUs, summing to 13 min.", "Gaussian-process model of a hybrid's correction to the bands, 5 runs: 3 to 5 s each on 4 vCPUs (AMD EPYC), summing to 19 s.", "HSE06+SOC single point with band energies, 9 runs (16 atoms, 18 k-points, bands at 6 k-points, light settings): 67 s to 3.8 min each on 32 vCPUs, summing to 19 min.", "BoltzTraP2, band interpolation and Boltzmann transport (16 atoms, 25 bands, 515 irreducible k-points): 17 s on 4 vCPUs (AMD EPYC).", "BoltzTraP2, band interpolation and search for valleys (16 atoms, 25 bands, 515 irreducible k-points): 12 s on 4 vCPUs (AMD EPYC).", "Together these used 13 vCPU-hours."]}}